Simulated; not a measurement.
{"formula": "AgCo4Se8", "space_group": "F-43m", "property": "plasma frequency and Fermi velocity", "method": {"name": "r²SCAN", "program": "The DFT code and BoltzTraP2 26.3.1", "known_error": "In our tests on 28 metals, its plasma frequencies missed the measured ones by 13% in the median and were mostly too high, most of all in the magnets Fe and FeSn, at 1.7 and 2.6 times the measured."}, "notes": ["BoltzTraP2 interpolated the bands from 195 irreducible k-points. The sums over the Fermi surface are at 300 K, without spin–orbit coupling. The plasma frequency is Drude's, unscreened. All electrons are taken to have one mean free path λ, which isn't calculated. Correlations that make electrons heavier are left out."], "values": {"plasma_frequency_eV": 2.52, "rms_fermi_velocity_1e5_m_per_s": 2.67, "resistivity_times_mean_free_path_1e-16_ohm_m2": 23.4}, "structure": {"cell": {"a": 10.073}, "sites": [["Ag", "4a", 0, 0, 0], ["Co", "16e", 0.3775, 0.3775, 0.3775], ["Se", "16e", 0.1422, 0.1422, 0.1422], ["Se", "16e", 0.6118, 0.6118, 0.6118]], "relaxed_in": "r²SCAN", "starting_structure": "a calculated one from the Alexandria database"}, "ground_state": {"method": "r²SCAN", "program": "dft", "energy_above_hull_meV_per_atom": 46, "magnetic_order": "none"}, "notes_on_the_results": {"notes": ["On their own k-mesh, these sums have 0.67 states per eV and atom at the Fermi level."]}, "run_times": {"this_property": ["r²SCAN single point with band energies, 2 runs (13 atoms, 6×6×6 k-mesh): 27 s (bands at 20 k-points) and 32 s (bands at 35 k-points) on 4 vCPUs (Intel Xeon).", "r²SCAN single point with band energies, 5 runs (13 atoms, 6×6×6 k-mesh): from 19 s (bands at 195 k-points) to 91 s (bands at 320 k-points) on 16 vCPUs, summing to 4.0 min.", "BoltzTraP2, band interpolation and Boltzmann transport, 4 runs (13 atoms, 5 bands): from 3 s (20 irreducible k-points) to 4 s (35 irreducible k-points) on 4 vCPUs (Intel Xeon), summing to 13 s.", "Together these used 69 vCPU-minutes."]}}